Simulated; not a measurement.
{"material": "amorphous Sb₄₈Ge₁₆Te₃₆", "family": "selector and phase-change alloys", "design": {"base": "Sb", "second": "Te", "second_percent": 36, "third": "Ge", "third_percent": 16, "fourth": null, "fourth_percent": 0}, "nominal_atomic_percent": {"Ge": 16.0, "Sb": 48.0, "Te": 36.0}, "method": "One cell of this glass, which learned potentials quenched from the melt and DFT then relaxed. One cell's values scatter about the glass's. The melts were cooled under a load, which was chosen to bring six trial glasses near their measured densities. So fast a quench leaves more disorder than a real glass has, and the composition may really crystallise or unmix. VASP then calculated the cells in r²SCAN+rVV10 at one k-point, without spin. A cell counts as relaxed if no force is over 0.15 eV/Å. A learned potential proposes how the ions follow a strain or a field, and directions in which it slides are pinned. That can leave one cell's modulus a fifth too high. The moduli are Voigt's averages, an upper bound. Neighbours are counted within 0.4 Å of the sum of their covalent radii but not across four-membered rings, and their means are over the atoms. The mean bond length averages each kind of bond's median. The formation energy is from the elements' crystals and molecules, whose runs had their own cutoff and k-meshes, with no correction. The electrons' responses are plain r²SCAN's. The spectrum is of independent electrons on a finer mesh, with the empty bands raised by HSE06's shift. Tauc's line is fitted where α is 100,000 to 400,000 per cm. The index is at 1550 nm, from that spectrum alone. The index leaves out the defects' absorption, below the Tauc gap or under 0.25 eV in r²SCAN. A nearly gapless cell's index can be a fifth from the others'.", "check_against_measurements": {"summary": "Against measurements on chalcogenide films and glasses, this method's mean error, and its root-mean-square error in a change, were: density 3% low and 4% (32 cases, and 1 with no value); Young's modulus 14% low and 20% (32 cases); index 7% high and 11% (18 cases); dielectric constant κ 4% high and 24% (8 cases, and 2 with no value); Tauc gap 22% low and 29% (27 cases). Over amorphous materials of all sorts, they were 1% high and 2% for 50 bond lengths, and 1% high and 13% for 53 coordination numbers. Between like materials the Tauc gap did no better than predicting no change. There were too few cases to judge dielectric constant κ. No formation energy or thermal conductivity was compared.", "properties": {"density": {"bar": "met", "least_change_taken_as_resolved": "10%"}, "Young's modulus": {"bar": "missed, with an error in a change of 20%, against a bar of 13% and 44% for predicting no change", "least_change_taken_as_resolved": "22%"}, "refractive index": {"bar": "missed, with an error in a change of 11%, against a bar of 3.5% and 22% for predicting no change", "least_change_taken_as_resolved": "13%"}, "mean bond length": {"bar": "missed, with an error in a change of 2.7% among films, against a bar of 2% and 22% for predicting no change", "least_change_taken_as_resolved": "4%"}, "mean coordination number": {"bar": "missed, with an error in a change of 13% (15% among films), against a bar of 10% and 69% for predicting no change", "least_change_taken_as_resolved": "17%"}}, "failed": {"Tauc gap, between like materials": "an error in a change of 29%, against a bar of 9% and 24% for predicting no change"}}, "atoms_in_the_cell": {"Ge": 16, "Sb": 48, "Te": 36}, "density_g_per_cm3": 5.778, "youngs_modulus_gpa": 24.587, "mean_coordination": 2.98, "mean_bond_length_angstrom": 2.811, "formation_energy_ev_per_atom": 0.077, "refractive_index": 5.348, "tauc_gap_ev": 0.502, "bulk_modulus_gpa": 19.056, "shear_modulus_gpa": 9.567, "electronic_dielectric_constant": 20.417, "hse06_gap_between_levels_at_gamma_ev": 0.805, "failures": [], "structure_from_the_learned_potential": {"cubic_cell_side_angstrom": 14.7, "positions_angstrom": {"Ge": [[5.612, 10.555, 12.605], [10.749, 3.216, 13.028], [14.495, 8.477, 7.649], [10.934, 6.712, 7.47], [4.383, 12.648, 1.06], [3.109, 14.186, 14.309], [4.878, 1.059, 13.468], [6.818, 12.732, 12.12], [4.104, 12.984, 3.559], [3.044, 0.531, 3.503], [7.61, 6.002, 4.218], [13.373, 8.02, 12.254], [12.962, 6.559, 14.215], [8.682, 9.772, 5.32], [1.68, 9.286, 11.087], [10.664, 9.325, 3.975]], "Sb": [[9.177, 3.85, 3.92], [6.965, 13.12, 7.131], [14.483, 10.437, 12.826], [7.56, 5.797, 10.822], [10.069, 8.309, 1.594], [1.87, 3.537, 0.256], [13.937, 0.814, 13.457], [9.22, 11.313, 7.417], [2.978, 8.752, 2.969], [5.364, 11.167, 8.627], [12.173, 7.449, 5.133], [4.71, 3.569, 11.304], [0.737, 6.777, 11.116], [4.564, 9.512, 6.368], [3.045, 13.114, 7.601], [6.341, 10.052, 4.122], [10.334, 14.337, 0.313], [7.155, 4.279, 0.022], [6.635, 12.915, 4.3], [0.3, 13.944, 10.994], [10.948, 0.393, 4.862], [1.597, 9.165, 0.484], [12.898, 2.969, 2.143], [1.888, 1.974, 8.886], [13.587, 5.785, 8.774], [5.786, 6.358, 8.574], [13.025, 14.592, 1.328], [1.518, 0.741, 1.305], [0.448, 14.307, 8.042], [12.198, 1.493, 9.299], [5.512, 5.82, 12.88], [11.575, 13.029, 6.752], [1.908, 3.078, 6.273], [9.738, 3.801, 6.797], [8.574, 10.693, 0.775], [8.602, 1.047, 6.441], [11.015, 7.729, 11.012], [12.027, 11.588, 3.876], [3.911, 6.134, 2.199], [14.476, 4.967, 6.183], [2.593, 12.613, 12.173], [2.664, 11.433, 5.243], [13.703, 3.81, 14.213], [13.329, 11.63, 1.171], [7.722, 2.959, 10.156], [4.636, 2.352, 4.722], [0.559, 7.594, 3.963], [9.499, 10.257, 11.317]], "Te": [[8.135, 2.188, 13.019], [1.943, 6.882, 6.403], [3.349, 5.171, 9.389], [10.359, 6.26, 13.645], [14.403, 3.42, 10.246], [1.361, 10.342, 8.723], [9.972, 14.393, 8.847], [14.431, 10.04, 5.4], [1.598, 4.709, 3.035], [13.4, 8.421, 1.421], [10.553, 3.737, 10.041], [11.701, 9.185, 8.382], [4.313, 8.907, 11.01], [0.821, 0.805, 4.961], [5.084, 5.768, 4.791], [9.65, 12.925, 2.896], [12.415, 2.44, 6.465], [7.584, 9.31, 9.235], [2.088, 6.598, 13.839], [4.55, 10.118, 0.29], [11.437, 0.54, 12.253], [6.742, 3.953, 7.364], [7.19, 1.444, 3.777], [7.702, 8.986, 13.156], [10.739, 11.475, 13.885], [4.755, 14.055, 10.97], [7.4, 7.32, 1.995], [4.558, 0.838, 7.218], [8.312, 7.412, 6.398], [13.093, 11.894, 10.845], [2.437, 2.263, 12.357], [6.695, 13.589, 0.02], [10.279, 2.516, 1.149], [11.405, 5.586, 3.093], [4.969, 2.794, 1.068], [1.23, 11.86, 2.102]]}}, "structure_relaxed_by_dft": {"cubic_cell_side_angstrom": 14.939, "positions_angstrom": {"Ge": [[5.725, 10.734, 12.985], [10.975, 3.104, 13.147], [14.563, 9.01, 8.046], [11.442, 7.204, 7.76], [4.349, 13.032, 1.129], [3.035, 14.705, 14.683], [5.041, 1.099, 13.982], [6.766, 12.968, 12.344], [3.781, 13.199, 3.641], [2.832, 0.559, 3.65], [7.74, 6.235, 4.139], [13.661, 8.134, 12.507], [13.227, 6.757, 14.528], [8.766, 10.023, 5.436], [1.756, 9.385, 11.312], [10.778, 9.589, 4.112]], "Sb": [[9.034, 3.943, 3.683], [7.174, 13.339, 7.791], [14.815, 10.557, 13.008], [7.582, 5.726, 10.841], [10.196, 8.558, 1.704], [1.884, 3.82, 0.329], [14.164, 0.738, 13.614], [9.338, 11.475, 7.592], [3.102, 8.758, 2.949], [5.51, 11.069, 8.609], [12.42, 7.791, 5.218], [4.885, 2.802, 11.706], [0.823, 6.826, 11.402], [4.876, 9.782, 6.052], [2.883, 13.479, 7.735], [6.659, 10.673, 3.942], [10.575, 14.381, 0.004], [7.383, 4.348, 14.703], [6.127, 13.265, 5.034], [0.299, 14.203, 11.367], [11.217, 0.459, 4.947], [1.464, 9.239, 0.632], [12.926, 3.17, 2.065], [1.601, 1.636, 9.254], [14.037, 6.486, 8.784], [5.895, 6.281, 8.526], [13.177, 14.631, 1.199], [1.429, 1.061, 1.402], [0.29, 14.724, 7.428], [12.387, 1.816, 9.107], [5.487, 5.401, 12.796], [11.666, 13.212, 6.794], [2.586, 3.481, 7.277], [9.642, 3.81, 6.523], [8.872, 10.943, 0.692], [8.839, 0.987, 6.495], [11.21, 7.832, 11.349], [12.059, 11.922, 3.86], [4.03, 6.193, 2.106], [0.327, 5.15, 6.591], [2.459, 12.913, 12.771], [2.619, 11.567, 5.479], [13.977, 4.146, 14.498], [13.519, 11.772, 1.266], [8.048, 2.944, 10.101], [4.76, 2.14, 4.7], [0.88, 7.425, 4.244], [9.575, 10.324, 11.542]], "Te": [[8.359, 2.204, 13.031], [2.376, 7.122, 6.627], [3.568, 4.937, 9.578], [10.666, 6.397, 13.884], [14.534, 3.341, 10.316], [1.604, 10.499, 8.926], [10.074, 14.75, 8.875], [14.387, 9.878, 5.555], [1.869, 4.718, 3.256], [13.797, 8.287, 1.691], [10.718, 3.959, 9.991], [12.07, 9.659, 8.821], [4.38, 9.076, 11.426], [0.627, 1.141, 4.976], [5.241, 5.851, 4.671], [9.733, 13.101, 2.725], [12.583, 2.682, 6.314], [7.621, 9.301, 9.342], [2.211, 6.849, 14.061], [4.585, 10.508, 0.405], [11.679, 0.489, 12.284], [6.776, 3.824, 7.3], [7.025, 0.645, 3.684], [7.803, 9.056, 13.371], [11.087, 11.47, 13.949], [4.563, 14.009, 11.204], [7.507, 7.656, 2.004], [4.618, 0.764, 7.26], [8.516, 7.534, 6.308], [13.457, 12.056, 11.007], [2.253, 2.522, 12.604], [6.689, 13.962, 14.921], [10.472, 2.296, 0.885], [11.376, 5.436, 3.13], [5.354, 2.831, 1.073], [1.101, 11.862, 2.484]]}}, "run_times": ["melt and quench on a learned NEP in LAMMPS, and an anneal on PET-MAD-S 1.6, 6 runs (100 atoms): 674 to 910 s each on 4 vCPUs (Intel Xeon).", "r²SCAN+rVV10 relaxation in VASP, 6 runs (100 atoms): 746 to 2,190 s each on 16 vCPUs (AMD EPYC, Intel Xeon).", "r²SCAN response to a field in VASP, with no result, 3 runs: 99 to 12,154 s each on 16 vCPUs (AMD EPYC).", "r²SCAN+rVV10 elastic constants in VASP, 6 runs (100 atoms): 964 to 1,387 s each on 16 vCPUs (AMD EPYC, Intel Xeon).", "HSE06 levels in VASP, 4 runs (100 atoms): 175 to 358 s each on 16 vCPUs (AMD EPYC, Intel Xeon).", "r²SCAN optical spectrum in VASP, 4 runs (100 atoms): 477 to 1,046 s each on 16 vCPUs (AMD EPYC, Intel Xeon).", "r²SCAN response to a field in VASP (100 atoms): 3,507 s on 16 vCPUs (AMD EPYC).", "r²SCAN+rVV10 force constants in VASP (100 atoms): 823 s on 16 vCPUs (AMD EPYC)."]}